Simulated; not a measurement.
{"formula": "Fe3B7O13I", "space_group": "F-43c", "property": "refractive index and optical absorption", "method": {"name": "r²SCAN+U by independent particles, moved to HSE06's gap, without excitons, local fields, phonons or spin–orbit coupling", "program": "dft", "known_error": "We have no test on magnets, and in our tests on 54 other crystals with direct gaps over 1.2 eV, it missed the refractive index measured below the gap by 3% on average."}, "notes": ["In a magnet one shift for all transitions is crude, and those within an ion's own shell, which colour many such crystals, are missing. Its magnetic order, with its orbitals, has less symmetry than the given structure, and so adds to any difference between polarisations. Domains, or warmth, would average that part out. If p, d or f levels of I form a band edge, spin–orbit coupling mixes them, which can brighten a weak or forbidden transition, though not one that parity forbids.", "The onsets share the error of HSE06's gap. In our tests on 44 magnetic insulators of 3d metals, HSE06 missed the measured gap, mostly an edge of absorption, by 0.7 eV on average, and was usually too wide.", "Coordinates of k are in the reciprocal axes of the conventional cell.", "The remaining notes are on the crystal's structure and ground state.", "A real form can lie above another if it is made at high pressure or temperature. DFT can also misrank two forms, as r²SCAN puts rutile above anatase, and hcp Co above bcc.", "In our tests on oxides, the gap in r²SCAN with a U missed measured ones by 0.5 eV on average, and was about as often too wide as too narrow.", "r²SCAN+U can choose the wrong magnetic order, or give one to a crystal that really has none."], "caution": "Some of these results are doubtful; see the notes after them.", "structure": {"cell": {"a": 12.215}, "sites": [["Fe", "24c", 0, 0.25, 0.25], ["B", "24d", 0.25, 0, 0], ["B", "32e", 0.0797, 0.0797, 0.0797], ["O", "8a", 0, 0, 0], ["O", "96h", 0.0202, 0.0953, 0.1796], ["I", "8b", 0.25, 0.25, 0.25]], "relaxed_in": "r²SCAN+U (U = 2.5 eV on Fe)", "starting_structure": "a calculated one from the Materials Project"}, "values": {"refractive_index_at_long_wavelengths": 1.86, "electronic_permittivity": 3.45, "refractive_index_at_589_nm": 1.89, "abbe_number": 40, "onset_of_direct_absorption_at_1_per_μm_eV": 3.95, "onset_above_band_gap_eV": 0.02, "onset_of_direct_absorption_at_10_per_μm_eV": 4.99, "direct_absorption_at_589_nm_per_μm": 0, "efficiency_of_an_ideal_solar_cell_0.5_μm_thick_by_direct_absorption_percent": 0.0}, "ground_state": {"method": "r²SCAN+U", "program": "dft", "energy_above_hull_meV_per_atom": 6, "magnetic_order": "antiferromagnetic"}, "notes_on_the_results": {"notes": ["Every transition is moved up by 0.71 eV, which makes the least direct gap 3.93 eV, as in HSE06. That is also its band gap.", "The transition across r²SCAN+U's least direct gap, at a point near k = (0.43, 0.43, 0.43), is forbidden or nearly so: its Kane energy 2|p|²/m is under 0.01 eV. The first transition at that point whose mean Kane energy is 1 eV or more lies 2.71 eV higher.", "The polarisations' onsets lie close together: their spread, from where one reaches 1 per μm to where all do, is 0.02 eV.", "Up to 11 eV, the mean ε₂, smoothed by 0.1 eV, has peaks of 1.8 at 5.2 eV, 2.0 at 6.0 eV, 2.0 at 6.7 eV and 4.4 at 8.9 eV.", "The order of its spins splits polarisations that the given structure makes alike, so the spread of the onsets is unsure, and the birefringence may owe something to that order.", "The remaining notes are on the crystal's structure and ground state.", "The crystal lies 6 meV per atom above another structure of this formula, one from the Materials Project in space group R3c."]}, "run_times": {"this_property": ["HSE06 single point with band energies (48 atoms, 16 k-points, bands at 5 k-points, spin-polarised): 4.8 min on 16 vCPUs (AMD EPYC).", "r²SCAN+U single point with independent-particle optics (48 atoms, 5×5×5 k-mesh, 307 bands, k·p interpolation between the k-points, spin-polarised): 4.3 min on 16 vCPUs (AMD EPYC).", "r²SCAN+U single point with independent-particle optics (48 atoms, 5×5×5 k-mesh, 1 k-point for the optics, 97 empty bands, spin-polarised): 6.1 min on 16 vCPUs (AMD EPYC).", "Together these used 4.1 vCPU-hours."]}}